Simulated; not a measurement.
{"formula": "BiCoVO5", "space_group": "P-1", "property": "band gap", "method": {"name": "HSE06, without phonons or spin–orbit coupling, but for the values that name the coupling", "program": "dft", "known_error": "In our tests on 44 magnetic insulators of 3d metals, HSE06 missed the measured gap, mostly an edge of absorption, by 0.7 eV on average, and was usually too wide."}, "notes": ["Whether the gap is direct is judged in the zone of the magnetic cell, which is twice as large as the crystal's primitive cell and folds its bands.", "Excitations within a partly filled d shell can absorb light far below this gap.", "That is with the moments along c, and is only an estimate, since a magnet's band edges may be other states in the two methods.", "The remaining notes are on the crystal's structure and ground state.", "r²SCAN+U can choose the wrong magnetic order, or give one to a crystal that really has none."], "structure": {"cell": {"a": 5.251, "b": 6.881, "c": 6.949, "alpha": 110.25, "beta": 107.5, "gamma": 96.24}, "sites": [["Bi", "2i", 0.0974, 0.2612, 0.0336], ["Co", "2i", 0.3314, 0.8734, 0.7373], ["V", "2i", 0.3394, 0.3142, 0.6079], ["O", "2i", 0.0792, 0.2793, 0.3673], ["O", "2i", 0.2312, 0.1558, 0.7292], ["O", "2i", 0.2693, 0.0026, 0.0498], ["O", "2i", 0.3818, 0.7494, 0.4418], ["O", "2i", 0.4329, 0.5817, 0.7862]], "relaxed_in": "r²SCAN+U (U = 2.3 eV on Co and 1 eV on V)", "starting_structure": "a calculated one from the Open Quantum Materials Database"}, "values": {"band_gap_eV": 3.46, "gap_type": "indirect", "least_direct_gap_eV": 3.55, "band_gap_with_spin_orbit_eV": 3.4, "sizes_of_the_largest_moments_within_atomic_spheres_μB": {"Co": 2.61}}, "ground_state": {"method": "r²SCAN+U", "program": "dft", "energy_above_hull_meV_per_atom": 0, "band_gap_eV": 2.67, "band_gap_with_spin_orbit_eV": 2.62, "magnetic_order": "antiferromagnetic"}, "notes_on_the_results": {"notes": ["The gap with spin–orbit coupling is HSE06's, less the 0.06 eV that the coupling takes from the gap in r²SCAN+U on this structure."]}, "run_times": {"this_property": ["HSE06 single point with band energies (32 atoms, 18 k-points, bands at 8 k-points, spin-polarised): 2.4 min on 16 vCPUs (AMD EPYC)."]}}